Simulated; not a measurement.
{"formula": "Zr4Nb2C3P3", "space_group": "C2/c", "property": "relaxed structure and formation energy", "method": {"name": "r²SCAN", "program": "dft", "known_error": "On compounds other than oxides and halides in our tests, it missed measured formation enthalpies by 0.06 eV per atom and volumes by 1.6% on average. Its competing phases and elements may have used any of our builds. Put on one zero, their energies agreed within 0.13 meV per atom in nine of ten, but about one magnetic run in fifty ended in another state."}, "notes": ["A learned potential took the relaxation's first steps, and DFT finished it. No distortion of lower symmetry was looked for, except any that an order of spins or orbitals brings, so the crystal may be unstable against one.", "The hull is built from a list of measured and predicted phases of these elements, in the same method. Most of those were relaxed by a learned potential and then loosely by DFT, which in a few left the potential's cell as it was.", "In our tests the cohesive energies of 22 transition metals missed by 0.4 eV per atom on average, and a compound carries its elements' errors in proportion.", "The states at the Fermi level are averaged over about 0.1 eV.", "A label such as Zr1 counts that element's sites, in the structure's order.", "The formation energy is relative to ω-Zr (lower in r²SCAN than its usual form), bcc Nb, graphite and black P (measured enthalpies usually start from red P or else from white P, which lies higher).", "Our list of phases has no other structure of this formula, so none was compared."], "structure": {"cell": {"a": 10.185, "b": 5.886, "c": 12.477, "beta": 105.79}, "sites": [["Zr", "8f", 0.1187, 0.0814, 0.1054], ["Zr", "8f", 0.2139, 0.0841, 0.3946], ["Nb", "8f", 0.0515, 0.416, 0.9019], ["C", "4c", 0.25, 0.25, 0], ["C", "8f", 0.0819, 0.2546, 0.5], ["P", "4e", 0, 0.9023, 0.25], ["P", "8f", 0.1594, 0.4238, 0.2497]], "relaxed_in": "r²SCAN", "before_relaxation": {"source": "a calculated one from the Open Quantum Materials Database", "space_group": "C2/c", "cell": {"a": 10.183, "b": 5.882, "c": 12.559, "beta": 105.69}, "sites": [["Zr", "8f", 0.1187, 0.0818, 0.1054], ["Zr", "8f", 0.2138, 0.0845, 0.3946], ["Nb", "8f", 0.0514, 0.4155, 0.9018], ["C", "4c", 0.25, 0.25, 0], ["C", "8f", 0.0818, 0.2546, 0.5], ["P", "4e", 0, 0.9032, 0.25], ["P", "8f", 0.1595, 0.4244, 0.2496]]}}, "values": {"formation_energy_eV_per_atom": -1.135, "energy_above_hull_meV_per_atom": 34, "cohesive_energy_eV_per_atom": 6.85, "band_gap_eV": 0.0, "states_at_fermi_level_per_eV_per_atom": 0.28, "unenhanced_sommerfeld_coefficient_mJ_per_K2_per_mol_of_atoms": 0.66, "density_g_per_cm3": 6.27, "volume_Å3_per_atom": 14.99, "magnetic_order": "none", "dimensions_of_bonding": 3, "is_polar": false, "nearest_neighbours_Å": {"Nb–C": 2.27, "Zr–C": 2.34, "Nb–P": 2.61}, "neighbours": {"Zr1 and Zr2": "3 C at 2.34 to 2.35 Å, 3 P at 2.65 to 2.66 Å, 4 Nb at 3.14 to 3.42 Å and 6 Zr at 3.19 to 3.47 Å [ZrC₃P₃ octahedron, angles 82 to 94°]", "Nb": "3 C (2 at 2.27 and 1 at 2.28 Å), 3 P (1 at 2.61 and 2 at 2.62 Å), 1 Nb at 3.08 Å and 8 Zr at 3.14 to 3.42 Å [NbC₃P₃ octahedron, angles 77 to 96°]", "C1": "2 Nb at 2.28 Å and 4 Zr at 2.34 Å", "C2": "2 Nb at 2.27 Å and 4 Zr (2 at 2.34 and 2 at 2.35 Å)", "P1 and P2": "2 Nb at 2.61 to 2.62 Å and 4 Zr at 2.65 to 2.66 Å"}, "lowest_mixture_of_other_formulas": [{"formula": "ZrP", "space_group": "P6_3/mmc", "share_of_atoms": 0.5, "formation_energy_eV_per_atom": -1.557, "structure_is_from": "the Materials Project"}, {"formula": "Zr3Nb6C8", "space_group": "P-31m", "share_of_atoms": 0.472, "formation_energy_eV_per_atom": -0.828, "structure_is_from": "our own calculations"}, {"formula": "C", "share_of_atoms": 0.028}], "energy_above_that_mixture_meV_per_atom": 34}, "notes_on_the_results": {"notes": ["Through its 3 C and 3 P, each Zr shares a face with 1 Zr, edges with 5 Zr and 4 Nb, and corners with 5 Zr (Zr–C/P–Zr 132 to 180°) and 4 Nb. Through its 3 C and 3 P, Nb shares a face with 1 Nb, edges with 8 Zr and 1 Nb, and corners with 8 Zr and 1 Nb (Nb–C–Nb 180°).", "No lower state came from starting with parallel or opposed spins."]}, "run_times": {"relaxation_and_ground_state": ["The learned potential PET-MAD, first guess at the structure, which DFT may not use (24 atoms): 10 s on 4 vCPUs (Intel Xeon).", "r²SCAN single point, 12 runs: from 15 s (24 atoms, 100 k-points, light settings) to 1.8 min (48 atoms, 50 k-points, spin-polarised, light settings) on 16 vCPUs (Intel Xeon), summing to 6.8 min.", "r²SCAN relaxation (24 atoms, 120 k-points, 5 steps): 51 s on 16 vCPUs (Intel Xeon).", "r²SCAN single point with band energies (24 atoms, 144 k-points, bands at 202 k-points): 74 s on 16 vCPUs (Intel Xeon).", "Together these used 2.4 vCPU-hours."]}}